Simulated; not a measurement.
{"formula": "Ti2MoCo", "space_group": "P4/mmm", "property": "electric field gradients and quadrupole couplings", "method": {"name": "r²SCAN", "program": "dft", "known_error": "In our tests on 74 crystals, none a known magnet or with a U, 83 quadrupole couplings lay typically 10% from the measured ones, but small ones can be far off, and in four salts with nearly degenerate d orbitals Fe's Mössbauer splittings were mostly 1.6 to 3 times too large."}, "notes": ["The gradients are for atoms at rest. Vzz is the tensor's principal value of largest size. A coupling is the size of eQVzz/h, for the isotope's tabulated quadrupole moment Q (Stone, IAEA, INDC(NDS)-0833, 2021).", "The remaining notes are on the crystal's structure and ground state.", "r²SCAN puts the magnetic metals Cr, Fe and Co too low in energy beside many of their compounds, so one that has been made can seem unstable, most of all where that element is among its competing phases.", "r²SCAN can give a metal moments that are too large, or that the real one lacks, and can choose the wrong order."], "caution": "Some of these results are doubtful; see the notes after them.", "values": {"sites": {"Ti": {"Vzz_1e21_V_per_m2": 1.32, "asymmetry": 0.0, "isotope": "49Ti", "quadrupole_coupling_size_MHz": 7.86, "highest_NQR_line_MHz": 1.68}, "Mo": {"Vzz_1e21_V_per_m2": 3.83, "asymmetry": 0.0, "isotope": "95Mo", "quadrupole_coupling_size_MHz": 2.04, "highest_NQR_line_MHz": 0.612}, "Co": {"Vzz_1e21_V_per_m2": -4.43, "asymmetry": 0.0, "Vzz_axis": "along c", "isotope": "59Co", "quadrupole_coupling_size_MHz": 45.0, "highest_NQR_line_MHz": 9.64}}}, "structure": {"cell": {"a": 3.077, "c": 6.135}, "sites": [["Ti", "2g", 0, 0, 0.2578], ["Mo", "1c", 0.5, 0.5, 0], ["Co", "1d", 0.5, 0.5, 0.5]], "relaxed_in": "r²SCAN", "starting_structure": "a calculated one from the Open Quantum Materials Database"}, "ground_state": {"method": "r²SCAN", "program": "dft", "energy_above_hull_meV_per_atom": 46, "magnetic_order": "antiferromagnetic", "kind_of_order_is_decided_in_this_method": false}, "notes_on_the_results": {"notes": ["By Löwdin's projections, Co's d orbitals hold 7.83 electrons, and dxy + dx²−y² − (dxz + dyz)/2 − dz² is −0.03, with z along the axis of Vzz. These counts move charge from anions to cations, so they compare only between sites with like neighbours, and to about 0.03 electron. A positive imbalance makes Vzz more positive, but uneven p orbitals, which aren't counted, often outweigh it.", "At Ti and Mo, a coarser mesh of k-points may change the gradient by up to a quarter, or by 0.04 × 10²¹ V/m² where it is small.", "The gradients are those of the magnetic state, whose order, uneven filling of the orbitals or slight distortion can give a site a gradient or an asymmetry that the structure's symmetry forbids. Where it makes a site's atoms differ, the largest is given. Vzz runs from +1.26 to +1.32 at Ti and from +3.16 to +3.83 at Mo. An NQR line leaves out the hyperfine field of that order, which would split it.", "The remaining notes are on the crystal's structure and ground state.", "The magnetic order is undecided, since the lowest states are too close to rank with confidence."]}, "run_times": {"this_property": ["r²SCAN single point with electric field gradients, 2 runs (16 atoms, spin-polarised): 34 s (392 k-points) and 55 s (900 k-points) on 16 vCPUs (AMD EPYC).", "r²SCAN single point (16 atoms, 900 k-points, spin-polarised): 64 s on 16 vCPUs (AMD EPYC).", "Together these used 41 vCPU-minutes."]}}